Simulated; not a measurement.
{"formula": "C6H8AgBrN2", "space_group": "P2_1/c", "property": "orbital make-up of the electronic states", "method": {"name": "r²SCAN+rVV10, with Löwdin's projections of the states", "program": "our DFT code", "known_error": "In our tests on 61 crystals, our DFT code and VASP agreed within 0.05 eV on a centre and 1 point on a share nine times in ten, but another choice of orbitals often changes a share by 10 to 60% of itself, and typically moves a centre by 0.1 eV, or by 0.3 for an early metal's d and 0.7 for a metal's p."}, "notes": ["Our DFT code projects the states on free atoms' orbitals, made orthogonal by Löwdin's method, and our own script averages over energy, so counts and shares are approximate.", "A shell's centre is the mean energy of the middle 80% of its filled states, over all its element's atoms, and its marks are the means around their 10% and 90% points. Its count includes its share of the bonds, so a formally empty shell has one too.", "Energies are from the valence-band top, and states are counted down to −12 eV. A shell may have gaps between its marks, so its centre is a mean and needn't be a level. Weight in a distant band can pull a mark far out, and the centre too.", "The shares of the highest filled and the lowest empty state are means over any states that are degenerate with them. Those within 0.3 eV can differ, since a flatter band nearby can outweigh that state.", "The rest of the states lies in shells that aren't named, such as most elements' outer s, or in no orbital, as between the atoms. Most metals' empty p shells aren't projected on, so their neighbours' counts and shares take in part of that weight.", "These states are calculated without spin–orbit coupling, which would split Br 4p.", "The remaining notes are on the crystal's structure and ground state.", "r²SCAN+rVV10 puts Cu's and Ag's filled d levels too high, so such a compound's gap is typically 0.6 to 1.1 eV too narrow, and can close."], "caution": "Some of these results are doubtful; see the notes after them.", "values": {"filled_shells": {"Ag 4d": {"electrons_per_atom": 9.9, "centre_eV": -1.96, "lower_mark_eV": -3.4, "upper_mark_eV": -0.4}, "C 2p": {"electrons_per_atom": 2.8, "centre_eV": -5.71, "lower_mark_eV": -9.8, "upper_mark_eV": -2.3}, "N 2p": {"electrons_per_atom": 3.8, "centre_eV": -5.26, "lower_mark_eV": -9.3, "upper_mark_eV": -1.3}, "H 1s": {"electrons_per_atom": 0.6, "centre_eV": -6.44, "lower_mark_eV": -10.1, "upper_mark_eV": -3.5}, "Br 4p": {"electrons_per_atom": 5.6, "centre_eV": -1.68, "lower_mark_eV": -3.2, "upper_mark_eV": -0.3}}, "shares_within_0.3_eV_of_the_valence_band_top_percent": {"Ag 4d": 42, "Br 4p": 32, "N 2p": 17, "C 2p": 2, "H 1s": 2, "the rest": 5}, "shares_within_0.3_eV_of_the_conduction_band_bottom_percent": {"C 2p": 65, "N 2p": 24, "H 1s": 3, "Ag 4d": 1, "the rest": 7}, "shares_of_the_highest_filled_state_percent": {"Br 4p": 39, "Ag 4d": 38, "N 2p": 14, "C 2p": 3, "H 1s": 1, "the rest": 5}, "shares_of_the_lowest_empty_state_percent": {"C 2p": 69, "N 2p": 19, "H 1s": 5, "Ag 4d": 1, "the rest": 7}}, "structure": {"cell": {"a": 6.285, "b": 7.149, "c": 17.444, "beta": 100.72}, "sites": [["Ag", "4e", 0.1026, 0.0498, 0.0832], ["C", "4e", 0.0104, 0.4956, 0.2487], ["C", "4e", 0.1252, 0.04, 0.6898], ["C", "4e", 0.2959, 0.0925, 0.8436], ["C", "4e", 0.3386, 0.1033, 0.7095], ["C", "4e", 0.4235, 0.1296, 0.7885], ["C", "4e", 0.4735, 0.1378, 0.6485], ["N", "4e", 0.092, 0.0301, 0.8246], ["N", "4e", 0.3479, 0.2185, 0.5767], ["H", "4e", 0.0486, 0.4835, 0.1296], ["H", "4e", 0.154, 0.0485, 0.2649], ["H", "4e", 0.2566, 0.1151, 0.5463], ["H", "4e", 0.3601, 0.1121, 0.9053], ["H", "4e", 0.3939, 0.7328, 0.8286], ["H", "4e", 0.4123, 0.6801, 0.692], ["H", "4e", 0.4531, -0.0042, 0.3644], ["H", "4e", 0.4565, 0.2557, 0.5425], ["Br", "4e", 0.2208, 0.765, 0.516]], "relaxed_in": "r²SCAN+rVV10", "starting_structure": "a measured one from the Crystallography Open Database"}, "ground_state": {"method": "r²SCAN+rVV10", "program": "our DFT code", "energy_above_hull_meV_per_atom": 191, "magnetic_order": "none"}, "notes_on_the_results": {"notes": ["What a shell has below the lowest energy that is counted, as in the 2s bands of N, O and F, is left out, so its count can be short. That limit may run through a band here, so the marks and centres of H 1s may depend on it.", "The remaining notes are on the crystal's structure and ground state.", "Its volume ends 6% smaller than in the measured structure from which it began. The calculation leaves out thermal and zero-point expansion."]}, "run_times": {"this_property": ["Our DFT code, r²SCAN+rVV10 single point with density of states (72 atoms, 48 k-points, 288-point k-mesh for the density of states): 2.6 min on 16 vCPUs (AMD EPYC)."]}}